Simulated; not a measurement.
{"formula": "C3H9Br2N", "space_group": "P2_1/c", "property": "refractive index and optical absorption", "method": {"name": "r²SCAN+rVV10 by independent particles, moved to HSE06's gap, without excitons, local fields, phonons or spin–orbit coupling", "program": "dft", "known_error": "In our tests on three crystals of molecules or rare-gas atoms the refractive index was 6 to 9% too high, partly because their relaxed cells are denser than the measured ones."}, "notes": ["Local fields, which are strong in a molecule or a molecular ion, would lower the index most along its bonds, and can halve the birefringence.", "The onsets rest on HSE06's gap, which is too narrow in such crystals, and leave out excitons, which lower a real edge and so take back much of that error, or reverse it. In our two tests, that gap lay 0.3 and 0.4 eV above the measured edge of absorption.", "The remaining notes are on the crystal's structure and ground state.", "In a crystal of molecules, the gap in r²SCAN+rVV10 was typically 35 to 45% narrower than by G₀W₀ in our tests."], "caution": "Some of these results are doubtful; see the notes after them.", "values": {"refractive_index_at_long_wavelengths": 1.68, "electronic_permittivity": 2.82, "refractive_index_at_589_nm": 1.7, "refractive_index_at_589_nm_by_polarisation": {"at 22° from c": 1.66, "at 38° from a": 1.69, "along b": 1.76}, "birefringence_at_long_wavelengths": 0.092, "birefringence_at_589_nm": 0.101, "abbe_number": 42, "onset_of_direct_absorption_at_1_per_μm_eV": 5.78, "onset_above_band_gap_eV": 0.06, "onset_of_direct_absorption_at_10_per_μm_eV": 5.86, "direct_absorption_at_589_nm_per_μm": 0, "efficiency_of_an_ideal_solar_cell_0.5_μm_thick_by_direct_absorption_percent": 0.0}, "structure": {"cell": {"a": 5.43, "b": 8.609, "c": 14.648, "beta": 105.66}, "sites": [["C", "4e", 0.0016, 0.184, 0.3934], ["C", "4e", 0.0294, 0.5906, 0.2692], ["C", "4e", 0.1462, 0.7405, 0.04], ["H", "4e", -0.016, 0.2639, 0.5292], ["H", "4e", 0.0895, -0.0083, 0.2612], ["H", "4e", 0.0924, 0.1849, 0.2188], ["H", "4e", 0.139, 0.2296, 0.8832], ["H", "4e", 0.1079, 0.0791, 0.4224], ["H", "4e", 0.1673, 0.5604, 0.3356], ["H", "4e", 0.2964, 0.6609, 0.0337], ["H", "4e", 0.2888, 0.734, 0.2314], ["H", "4e", 0.2891, 0.5522, 0.19], ["N", "4e", 0.1704, 0.6424, 0.2009], ["Br", "4e", 0.3161, 0.5608, 0.5834], ["Br", "4e", 0.4597, 0.1454, 0.6315]], "relaxed_in": "r²SCAN+rVV10", "starting_structure": "a measured one from the Crystallography Open Database"}, "ground_state": {"method": "r²SCAN+rVV10", "program": "dft", "energy_above_hull_meV_per_atom": 92, "magnetic_order": "none"}, "notes_on_the_results": {"notes": ["Every transition is moved up by 0.93 eV, which makes the least direct gap 5.72 eV, as in HSE06. That is also its band gap.", "The transition across r²SCAN+rVV10's least direct gap, at Γ, is forbidden or nearly so: its Kane energy 2|p|²/m is under 0.01 eV. The first transition at that point whose mean Kane energy is 1 eV or more lies 0.15 eV higher.", "The polarisations' onsets lie close together: their spread, from where one reaches 1 per μm to where all do, is 0.04 eV.", "Up to 13 eV, the mean ε₂, smoothed by 0.1 eV, has peaks of 2.0 at 6.2 eV, 5.2 at 9.2 eV, 3.3 at 10.1 eV and 3.2 at 11.5 eV.", "Spin–orbit coupling, which is left out, narrows the band gap by 0.09 eV, and may move the onsets by as much.", "The remaining notes are on the crystal's structure and ground state.", "The crystal's relaxation moved far from the starting structure.", "Its volume ends 7% smaller and its cell's b ends 10% shorter than in the measured structure from which it began. The calculation leaves out thermal and zero-point expansion."]}, "run_times": {"this_property": ["HSE06 single point with band energies (60 atoms, 18 k-points, bands at 7 k-points): 20 s on 32 vCPUs (AMD EPYC).", "r²SCAN+rVV10 single point with independent-particle optics (60 atoms, 30 k-points, 234 bands, k·p interpolation between the k-points): 39 s on 16 vCPUs (Intel Xeon).", "r²SCAN+rVV10 single point with independent-particle optics (60 atoms, 30 k-points, 1 k-point for the optics, 101 empty bands): 45 s on 16 vCPUs (Intel Xeon).", "Together these used 33 vCPU-minutes."]}}